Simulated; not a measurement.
{"material": "amorphous SiO₂/largely crystalline HfO₂ with an oxide layer of 75% Gd and 25% Dy", "family": "dipole layers between amorphous silica and largely crystalline hafnia", "design": {"dopant": "Dy", "codopant": "Gd", "share": 75}, "added_cations_1e14_per_cm2": {"Dy": 1.81, "Gd": 5.44}, "method": "Learned potentials made this structure. NEP89 quenched the two films, and PET-MAD relaxed them, and then, with every mass set to 25 u, melted the middle of the stack at 5000 K, held it at 3200 K for 4.5 ps, cooled it to 1400 K in 9 ps and then to 100 K, and relaxed it. r²SCAN in VASP at 420 eV (PAW, Γ point, dipole correction) then relaxed it for up to 12 steps, towards 0.12 eV/Å. Atoms tagged 0 stayed where the potentials put them, and those tagged 2 moved as one body. A threshold shift is the vacuum step of a blank, which is the same stack with a layer of HfO₂, less this stack's. The learned potential is poor for open 4f shells, so it melted Y in place of Dy, and only the DFT relaxation tells the two apart. There Dy is trivalent, with its 4f electrons held in the core, so their levels are left out of the gap. The learned potential is poor for open 4f shells, so it melted Y in place of Gd, and only the DFT relaxation tells the two apart. There Gd is trivalent, with its 4f electrons held in the core, so their levels are left out of the gap. Our DFT code has no PAW file of Eu, Gd or Yb with 4f in the core, so VASP calculated these cells. The undoped ones are our DFT code's.", "check_against_measurements": "This method missed its check: for six elements, differences between mean shifts were 0.32 V off, where 0.25 was allowed and predicting no change gives 0.44. That supports a large change's direction, and not its size. The other quantities are unchecked. Measured with Dy alone, in other stacks: about −0.25 V from a 1 nm cap, of which an unknown share reached the interface (Van Elshocht et al., Journal of Vacuum Science and Technology B 27, 209, 2009). Measured with Gd alone, in other stacks: about −0.35 V from a cap of unknown dose, though +0.11 V without the gate's silicon overlayer (Caraveo-Frescas et al., Applied Physics Letters, 2012).", "limits": "There is no silicon channel, gate metal or fixed charge, and the layer was put at the interface by hand. The potentials have no explicit long-range electrostatics. PET-MAD's energies favour large dipoles more than r²SCAN's do, so it probably exaggerates differences between layers. The slab's free faces can set its gap. The melt's height is fixed by an assumed volume for each oxide, which the added thickness mostly repeats.", "note": "This is one small glass. Its step scatters from glass to glass by 0.6 to 1.2 V, depending on the layer, so only the mean of many is a prediction. A state's shares are of its weight inside VASP's PAW spheres, and another division would give other shares.", "caution": "Some of these results are doubtful; see the notes after them.", "zero_of_the_shifts": "The blank only adds HfO₂ to HfO₂, which should shift nothing, yet its vacuum step lies 0.26 ± 0.05 V from that of the stack with no layer, for an unknown cause. So the zero of these shifts is unsure by about that much, and those from the blank were mostly more negative than the measured ones.", "threshold_shift_of_all_cells_V": {"mean": -0.475, "standard_error": 0.069, "cells": 128, "mean_from_the_stack_with_no_layer": -0.21}, "r2SCAN": {"vacuum_step_hafnia_less_silica_eV": -0.304, "slab_gap_eV": 3.975, "highest_filled_state_shares": {"O": 0.95, "Si": 0.0, "Hf": 0.05, "Dy": 0.0, "Gd": 0.0}, "lowest_empty_state_shares": {"O": 0.26, "Si": 0.05, "Hf": 0.05, "Dy": 0.17, "Gd": 0.47}, "threshold_shift_V": -0.243, "largest_force_left_eV_per_angstrom": 0.237, "dopants": {"Dy": {"effective_coordination_number": 4.75, "oxygen_bond_angstrom": 2.2, "share_of_its_oxygens_on_Si": 0.25, "share_of_its_oxygens_on_Hf": 0.5}, "Gd": {"effective_coordination_number": 5.11, "oxygen_bond_angstrom": 2.271, "share_of_its_oxygens_on_Si": 0.46, "share_of_its_oxygens_on_Hf": 0.46}}, "Si_O_Si_bridges": 43, "oxygens_on_one_Si": 10, "O_O_bonds": 0}, "structure_from_the_learned_potentials": {"cell_angstrom": [10.5, 10.5, 29.0], "elements": "O O Si Si O O O O O Si O O O Si Si Si O O Si O Si O O Si O Si O Si O O O O O O O Si Si O Si O Si Si Si O O O Si Si O Si O O O O Si O O Si O O O O O O Si O O O O O Si O Hf O O O O Hf Hf Hf O O O O O Hf O Hf O Hf O O O O Hf Hf O O Hf O O O Hf Hf Hf O O O O Hf O O Hf O O Hf Hf O O O O O O O O Hf O Hf O O O O Hf O O O Hf Hf O Hf O O Hf O Dy Gd O Gd O Gd Gd O O Gd Gd O O O O O Dy O O O", "tags": "01011100010100111110101100111011011000000010000101000001101110110101001122121222111121212111222212121112122211222112112212211112111212212221121211111111111111111111", "positions_angstrom": [[4.548, 9.423, 6.222], [9.833, 3.526, 9.272], [1.286, 8.733, 8.831], [0.331, 2.331, 9.718], [0.852, 4.436, 14.541], [3.794, 0.016, 10.054], [8.358, 1.677, 8.392], [8.595, 7.397, 7.686], [8.01, 4.345, 7.498], [4.854, 6.659, 10.194], [7.079, 8.586, 5.733], [10.089, 1.195, 10.597], [4.397, 6.359, 8.609], [4.321, 5.8, 7.113], [3.214, 9.301, 10.988], [4.669, 5.99, 13.161], [8.96, 8.75, 9.916], [9.683, 1.537, 13.175], [7.861, 6.194, 11.097], [0.946, 1.65, 8.374], [9.393, 7.407, 9.078], [2.76, 8.645, 8.144], [5.941, 1.413, 9.629], [2.407, 2.382, 11.745], [8.089, 6.135, 5.506], [7.242, 4.876, 6.153], [7.46, 10.004, 11.856], [4.309, 1.471, 9.658], [3.256, 9.384, 12.589], [6.336, 0.711, 5.25], [4.156, 8.05, 10.522], [4.49, 5.735, 11.558], [6.229, 2.314, 7.29], [2.646, 3.218, 13.076], [3.26, 5.609, 13.91], [0.662, 1.818, 6.764], [0.393, 9.435, 6.156], [3.767, 2.085, 8.224], [6.037, 2.273, 5.692], [2.039, 2.406, 6.188], [8.977, 3.139, 7.961], [6.831, 1.205, 8.29], [0.015, 0.663, 12.085], [0.237, 0.528, 5.858], [6.647, 10.227, 7.669], [4.456, 2.57, 5.551], [3.451, 2.866, 6.807], [8.658, 9.032, 11.488], [1.895, 8.942, 5.715], [2.465, 4.214, 14.34], [9.952, 2.892, 6.679], [6.951, 3.549, 5.181], [3.434, 4.455, 7.089], [9.718, 8.455, 5.563], [8.378, 7.651, 6.098], [3.802, 2.353, 10.934], [1.346, 3.111, 10.73], [3.227, 8.516, 6.57], [10.036, 9.607, 12.214], [8.242, 7.513, 12.088], [1.621, 1.009, 12.191], [3.613, 6.975, 6.242], [8.025, 4.907, 12.005], [6.478, 6.582, 10.31], [6.135, 9.835, 6.172], [8.972, 6.123, 9.939], [0.512, 7.299, 9.008], [9.568, 7.258, 15.005], [0.296, 9.447, 7.77], [5.799, 5.492, 6.546], [6.938, 4.02, 14.691], [1.673, 9.199, 10.34], [1.344, 0.14, 22.29], [5.179, 8.895, 21.81], [8.994, 7.18, 19.677], [10.476, 0.144, 23.762], [1.02, 7.177, 19.974], [9.181, 1.89, 23.39], [1.343, 7.141, 22.288], [9.181, 8.889, 23.392], [6.152, 5.33, 18.219], [6.092, 1.682, 18.02], [0.494, 9.902, 17.882], [8.155, 9.562, 14.943], [5.224, 7.144, 23.769], [7.354, 7.192, 18.333], [8.036, 0.14, 23.818], [4.866, 5.379, 19.764], [2.456, 1.89, 22.006], [10.13, 5.471, 19.646], [3.773, 3.64, 20.064], [6.374, 3.539, 20.07], [10.477, 7.143, 23.763], [8.036, 3.641, 23.817], [3.928, 8.889, 23.394], [6.593, 7.141, 22.295], [8.6, 8.927, 17.886], [10.429, 5.396, 21.805], [2.296, 0.289, 18.212], [7.704, 1.891, 22.006], [7.341, 2.782, 13.756], [6.299, 3.605, 16.119], [7.539, 3.604, 18.393], [1.344, 3.641, 22.289], [4.666, 8.865, 19.741], [8.035, 7.14, 23.819], [5.224, 0.142, 23.767], [7.705, 5.392, 22.006], [8.38, 4.778, 14.868], [4.905, 1.891, 19.72], [7.707, 8.89, 22.006], [5.225, 3.642, 23.769], [3.928, 5.39, 23.395], [3.529, 5.22, 18.033], [1.042, 3.672, 20.22], [3.929, 1.889, 23.396], [7.462, 0.104, 18.568], [6.284, 7.09, 20.128], [10.429, 8.895, 21.806], [5.178, 5.395, 21.811], [2.982, 8.897, 18.479], [10.476, 3.642, 23.761], [2.783, 3.641, 23.817], [6.318, 0.247, 20.205], [6.727, 6.991, 16.354], [10.133, 1.834, 19.66], [3.776, 0.238, 19.813], [6.593, 0.14, 22.295], [3.495, 7.349, 16.324], [9.043, 3.67, 19.793], [8.707, 5.328, 17.898], [2.784, 0.14, 23.817], [2.375, 7.043, 18.031], [10.429, 1.895, 21.804], [2.457, 8.891, 22.002], [1.053, 0.164, 20.17], [9.18, 5.39, 23.391], [6.592, 3.641, 22.295], [5.177, 1.896, 21.811], [2.273, 3.628, 18.638], [1.007, 2.058, 18.192], [2.783, 7.14, 23.816], [10.246, 8.94, 19.561], [2.456, 5.391, 22.004], [9.986, 9.058, 16.119], [4.885, 5.689, 16.289], [3.319, 3.658, 15.6], [9.392, 3.732, 13.173], [3.752, 7.027, 19.799], [7.333, 0.572, 13.688], [10.191, 5.615, 16.171], [0.949, 5.116, 18.073], [5.79, 5.016, 13.996], [3.9, 9.172, 14.682], [4.584, 1.806, 16.151], [5.184, 7.423, 13.72], [0.652, 7.417, 17.073], [8.609, 1.832, 18.115], [6.08, 8.957, 18.315], [8.985, 0.062, 19.922], [7.55, 7.516, 14.432], [5.379, 0.312, 14.71], [3.028, 0.154, 16.266], [3.541, 2.089, 18.084]]}, "structure_after_r2SCAN": {"cell_angstrom": [10.5, 10.5, 29.0], "elements": "O O Si Si O O O O O Si O O O Si Si Si O O Si O Si O O Si O Si O Si O O O O O O O Si Si O Si O Si Si Si O O O Si Si O Si O O O O Si O O Si O O O O O O Si O O O O O Si O Hf O O O O Hf Hf Hf O O O O O Hf O Hf O Hf O O O O Hf Hf O O Hf O O O Hf Hf Hf O O O O Hf O O Hf O O Hf Hf O O O O O O O O Hf O Hf O O O O Hf O O O Hf Hf O Hf O O Hf O Dy Gd O Gd O Gd Gd O O Gd Gd O O O O O Dy O O O", "tags": "01011100010100111110101100111011011000000010000101000001101110110101001122121222111121212111222212121112122211222112112212211112111212212221121211111111111111111111", "positions_angstrom": [[4.548, 9.423, 6.222], [9.836, 3.544, 9.26], [1.286, 8.733, 8.831], [0.327, 2.342, 9.704], [0.489, 4.671, 14.224], [3.799, -0.007, 9.925], [8.358, 1.677, 8.392], [8.595, 7.397, 7.686], [8.01, 4.345, 7.498], [4.787, 6.708, 10.145], [7.079, 8.586, 5.733], [10.04, 1.23, 10.562], [4.397, 6.359, 8.609], [4.321, 5.8, 7.113], [3.162, 9.359, 10.913], [4.378, 6.047, 12.962], [8.989, 8.763, 9.887], [9.433, 1.626, 13.086], [7.747, 6.236, 11.01], [0.946, 1.65, 8.374], [9.394, 7.407, 9.075], [2.76, 8.645, 8.144], [5.935, 1.454, 9.63], [2.335, 2.37, 11.78], [8.089, 6.135, 5.506], [7.242, 4.876, 6.153], [7.308, 9.96, 11.683], [4.298, 1.48, 9.66], [3.146, 9.552, 12.484], [6.336, 0.711, 5.25], [4.054, 8.064, 10.523], [4.36, 5.693, 11.376], [6.229, 2.314, 7.29], [2.514, 3.28, 13.081], [2.879, 5.802, 13.587], [0.662, 1.818, 6.764], [0.393, 9.435, 6.156], [3.767, 2.085, 8.224], [6.037, 2.273, 5.692], [2.039, 2.406, 6.188], [8.977, 3.139, 7.961], [6.831, 1.205, 8.29], [-0.153, 0.737, 12.088], [0.237, 0.528, 5.858], [6.647, 10.227, 7.669], [4.456, 2.57, 5.551], [3.451, 2.866, 6.807], [8.579, 9.044, 11.433], [1.895, 8.942, 5.715], [2.106, 4.453, 14.142], [9.952, 2.892, 6.679], [6.951, 3.549, 5.181], [3.434, 4.455, 7.089], [9.718, 8.455, 5.563], [8.378, 7.651, 6.098], [3.772, 2.236, 11.026], [1.385, 3.097, 10.667], [3.227, 8.516, 6.57], [9.899, 9.673, 12.218], [8.176, 7.517, 12.01], [1.45, 1.079, 12.28], [3.613, 6.975, 6.242], [7.714, 4.885, 11.825], [6.402, 6.734, 10.249], [6.135, 9.835, 6.172], [8.922, 6.127, 9.915], [0.512, 7.299, 9.008], [9.195, 7.634, 14.742], [0.296, 9.447, 7.77], [5.799, 5.492, 6.546], [6.624, 4.257, 14.571], [1.615, 9.278, 10.31], [0.745, 0.529, 21.947], [4.58, 9.283, 21.468], [8.452, 7.558, 19.361], [9.877, 0.533, 23.42], [0.472, 7.567, 19.678], [8.582, 2.279, 23.048], [0.744, 7.529, 21.946], [8.582, 9.278, 23.05], [5.647, 5.75, 17.953], [5.519, 1.967, 17.705], [-0.047, 10.324, 17.582], [7.631, 9.844, 14.717], [4.625, 7.532, 23.426], [6.833, 7.588, 18.045], [7.437, 0.529, 23.476], [4.312, 5.756, 19.452], [1.857, 2.279, 21.664], [9.589, 5.842, 19.334], [3.223, 4.009, 19.755], [5.798, 3.908, 19.724], [9.878, 7.532, 23.421], [7.437, 4.03, 23.474], [3.329, 9.278, 23.051], [5.994, 7.529, 21.952], [8.078, 9.311, 17.584], [9.83, 5.785, 21.463], [1.752, 0.67, 17.95], [7.105, 2.28, 21.664], [7.132, 2.928, 13.81], [6.018, 3.958, 16.038], [7.012, 4.009, 18.078], [0.744, 4.029, 21.947], [4.126, 9.252, 19.418], [7.436, 7.528, 23.477], [4.625, 0.531, 23.425], [7.106, 5.78, 21.663], [7.984, 5.149, 14.612], [4.35, 2.256, 19.401], [7.108, 9.279, 21.664], [4.626, 4.031, 23.426], [3.329, 5.779, 23.052], [3.009, 5.605, 17.782], [0.483, 4.055, 19.887], [3.33, 2.278, 23.053], [6.915, 0.471, 18.26], [5.717, 7.508, 19.81], [9.83, 9.284, 21.464], [4.579, 5.784, 21.469], [2.449, 9.278, 18.164], [9.877, 4.031, 23.419], [2.184, 4.03, 23.474], [5.745, 0.601, 19.875], [6.264, 7.353, 16.074], [9.574, 2.213, 19.327], [3.218, 0.609, 19.512], [5.994, 0.528, 21.953], [2.961, 7.662, 16.068], [8.507, 4.056, 19.473], [8.212, 5.71, 17.599], [2.185, 0.529, 23.475], [1.842, 7.412, 17.813], [9.83, 2.284, 21.462], [1.858, 9.28, 21.66], [0.494, 0.557, 19.838], [8.581, 5.779, 23.049], [5.993, 4.03, 21.952], [4.578, 2.285, 21.468], [1.753, 3.999, 18.343], [0.463, 2.45, 17.88], [2.184, 7.529, 23.474], [9.69, 9.316, 19.227], [1.857, 5.78, 21.662], [9.509, 9.456, 15.837], [4.404, 6.018, 16.024], [2.857, 4.075, 15.521], [9.121, 3.841, 13.072], [3.209, 7.419, 19.502], [6.853, 0.765, 13.373], [9.774, 5.964, 15.908], [0.465, 5.516, 17.803], [5.348, 4.986, 13.813], [3.521, 9.408, 14.626], [4.107, 2.124, 15.875], [4.897, 7.461, 13.536], [0.103, 7.836, 16.898], [8.045, 2.214, 17.82], [5.536, 9.33, 17.972], [8.437, 0.437, 19.593], [7.161, 7.794, 14.192], [4.946, 0.6, 14.474], [2.542, 0.488, 16.001], [2.986, 2.442, 17.8]]}, "notes_on_the_results": {"known_limit": "Where our DFT code holds a lanthanide's 4f shell in the core, it uses pslibrary's PAW files with an added f projector. That projector was set by agreement with VASP, so a repeat in VASP isn't wholly independent. "}, "run_times": ["melt and quench of 2 cells with the learned potential PET-MAD, 64 runs (164 atoms): 1,963 to 4,196 s each on 4 vCPUs (AMD EPYC, Intel Xeon).", "r²SCAN relaxation in VASP, 128 runs (164 atoms): 984 to 3,728 s each on 16 vCPUs (AMD EPYC, Intel Xeon).", "HSE06 single point in VASP, 4 runs (164 atoms): 1,331 to 1,927 s each on 16 vCPUs (AMD EPYC, Intel Xeon)."]}